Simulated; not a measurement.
{"material": "amorphous Ge₁₄Si₁₁Se₇₅", "family": "chalcogenide glasses", "design": {"Ge": 14, "As": 0, "Sb": 0, "Si": 11, "Ga": 0, "chalcogens": {"Se": 100}}, "nominal_atomic_percent": {"Ge": 14, "Si": 11, "Se": 75.0}, "method": "A learned potential (a NEP fitted to r²SCAN-D3) cooled 16 melts of about 400 atoms from 1400 K at 0.5 K/ps in LAMMPS. The melts were cooled under 0.1 GPa, which was then released. The densities and neighbours are the potential's, at 300 K, over the 16 that stayed amorphous. The mean coordination counts an atom's neighbours, which lie within 1.18 times the sum of the covalent radii. The neighbours are counted in the same way. The rest are means over small cells, which the potential quenched faster. r²SCAN-D3 in the DFT code relaxed the atoms without spin, in a cell whose volume the potential had set, and HSE06 was run on the result. A gap lies between a cell's highest filled and lowest empty levels at Γ. The gap without tail states leaves about four orbitals per hundred atoms out of each band. The formation energy is from the elements' crystals, with no correction. The quench is many orders of magnitude faster than any real melt's, and the glass has no hydrogen or pores, so a deposited film may be denser or lighter. This composition may crystallise or unmix when it is really melted. In tests r²SCAN-D3 lowered the potential's resting cells by 20 to 75 meV/atom, so the potential's structures are approximate.", "check_against_measurements": {"summary": "This method's density was compared with 44 bulk chalcogenide glasses. It was 5% low on average and 12% low at worst, and a change between any two was off by 4.4% (root mean square). Between like glasses of one series it did no better than keeping the volume of an atom constant. The error follows the composition, for a reason that is unchecked. Ge–As–Se glasses with at most 25% Ge and at least 60% Se were 6 to 10% too light and GeS₂ 12%, while selenides with 33 to 40% Ge were within 2%, glasses with Ga within about 3%, and tellurides 0 to 5% too light. The number density is the same quantity over the known mean mass, so it has the same errors. No deposited film was compared, and nor was any gap, formation energy or coordination number.", "properties": {"density": {"bar": "met", "least_change_taken_as_resolved": "13%"}, "number density": {"bar": "met", "least_change_taken_as_resolved": "13%"}}}, "density_g_per_cm3": {"mean": 3.615, "standard_error": 0.014}, "atoms_per_nm3": {"mean": 30.036, "standard_error": 0.112}, "mean_coordination": {"mean": 2.501, "standard_error": 0.001}, "formation_energy_ev_per_atom": {"mean": -0.201, "standard_error": 0.005}, "r2scan_gap_ev": {"mean": 1.099, "standard_error": 0.159}, "r2scan_gap_without_tail_states_ev": {"mean": 1.801, "standard_error": 0.072}, "hse06_gap_ev": {"mean": 1.645, "standard_error": 0.201}, "hse06_gap_without_tail_states_ev": {"mean": 2.429, "standard_error": 0.083}, "each_glass_density_g_per_cm3": [3.656, 3.648, 3.641, 3.593, 3.538, 3.625, 3.604, 3.64, 3.569, 3.605, 3.486, 3.684, 3.704, 3.584, 3.636, 3.631], "neighbours": {"Ge": {"Se": {"number": 4.0, "distance_angstrom": 2.384}}, "Si": {"Se": {"number": 4.0, "distance_angstrom": 2.292}}, "Se": {"Ge": {"number": 0.747, "distance_angstrom": 2.384}, "Si": {"number": 0.587, "distance_angstrom": 2.292}, "Se": {"number": 0.668, "distance_angstrom": 2.367}}}, "small_cells": {"asked": 6, "relaxed": 6, "with_hse06": 6, "whose_relaxation_ended_early": 0, "with_crystalline_order": 0}, "run_times": ["a learned potential's quench at 0.5 K/ps in LAMMPS, 4 melts to a run, 4 runs (400 atoms): 5,060 to 5,116 s each on 4 vCPUs (AMD EPYC).", "a learned potential's quench of 6 small cells in LAMMPS (80 atoms): 242 s on 4 vCPUs (AMD EPYC).", "r²SCAN-D3 relaxation, 6 runs (80 atoms): 177 to 484 s each on 16 vCPUs (AMD EPYC, Intel Xeon).", "r²SCAN-D3 single point, 6 runs (80 atoms): 11 to 23 s each on 16 vCPUs (AMD EPYC, Intel Xeon).", "HSE06 single point, 6 runs (80 atoms): 39 to 93 s each on 16 vCPUs (AMD EPYC, Intel Xeon)."]}